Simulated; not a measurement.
{"formula": "Na2CaOsO6", "space_group": "P2_1/c", "property": "band gap", "method": {"name": "HSE06, without phonons or spin–orbit coupling, but for the values that name the coupling", "program": "dft", "known_error": "In our tests on 13 compounds of Ru, Rh or Os without moments, to which it gave under 2.3 eV, HSE06's gap was always wider than the measured one, by 0.35 eV on average."}, "notes": ["HSE06's band edges were sought on its k-mesh, at points where the ground state's bands lie at or near their edges, and where its own levels pointed to a narrower gap. So a place that symmetry doesn't fix is usually taken from those bands, and is only rough.", "The change that spin–orbit coupling makes to the gap is from HSE06 made self-consistent with it.", "Coordinates of k are in the reciprocal axes of the conventional cell."], "structure": {"cell": {"a": 5.529, "b": 5.732, "c": 9.661, "beta": 124.62}, "sites": [["Na", "4e", 0.2608, 0.0509, 0.7473], ["Ca", "2a", 0, 0, 0], ["Os", "2d", 0.5, 0, 0.5], ["O", "4e", 0.1801, 0.0388, 0.2804], ["O", "4e", 0.2744, 0.6746, 0.0463], ["O", "4e", 0.3945, 0.2322, 0.0603]], "relaxed_in": "r²SCAN", "starting_structure": "a calculated one from the Alexandria database"}, "values": {"band_gap_eV": 2.22, "gap_type": "indirect", "valence_top_at": "near k = (0.2, 0.2, −0.67)", "conduction_bottom_at": "Γ", "least_direct_gap_eV": 2.32, "least_direct_gap_at": "Γ", "band_gap_with_spin_orbit_eV": 2.15, "least_direct_gap_with_spin_orbit_eV": 2.24}, "ground_state": {"method": "r²SCAN", "program": "dft", "energy_above_hull_meV_per_atom": 0, "band_gap_eV": 1.34, "band_gap_with_spin_orbit_eV": 1.27, "magnetic_order": "none"}, "run_times": {"this_property": ["HSE06 single point with band energies, 2 runs (20 atoms): 20 s (18 k-points, bands at 2 k-points) and 42 s (75 k-points, bands at 8 k-points) on 16 vCPUs (Intel Xeon).", "HSE06+SOC single point with band energies (20 atoms, 18 k-points, bands at 2 k-points): 3.5 min on 16 vCPUs (Intel Xeon).", "Together these used 72 vCPU-minutes."]}}